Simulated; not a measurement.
{"formula": "MgCd2S3", "space_group": "Cmc2_1", "property": "effective masses", "method": {"name": "r²SCAN without spin–orbit coupling or phonons, as the bare bands' conductivity masses, averaged over each edge's carriers at 300 K", "program": "The DFT code and BoltzTraP2 26.3.1", "known_error": "In our tests against HSE06 with spin–orbit coupling, r²SCAN's mean masses were 8% off for the electrons of 12 semiconductors and 13% off for the holes of nine, which were mostly too light."}, "notes": ["A carrier's mass is the harmonic mean over directions.", "The distance to the next band is the least at one k-point, among the states within 0.1 eV of the edge.", "The remaining notes are on the crystal's structure and ground state.", "The gap in r²SCAN is typically 20 to 30% too narrow, by our tests."], "values": {"electron_mass_mₑ": 0.23, "electron_masses_by_direction_mₑ": {"along c": 0.22, "along b": 0.23, "along a": 0.24}, "electron_density_of_states_mass_mₑ": 0.22, "effective_density_of_conduction_states_at_300_K_per_cm3": 2.7e+18, "conduction_bottom_at": "Γ", "distance_to_the_next_conduction_band_eV": 1.34, "hole_mass_mₑ": 1.6, "hole_masses_by_direction_mₑ": {"along b": 1.5, "along a": 1.6, "along c": 1.7}, "hole_density_of_states_mass_mₑ": 2.6, "effective_density_of_valence_states_at_300_K_per_cm3": 1.1e+20, "valence_top_at": "Γ", "distance_to_the_next_valence_band_eV": 0.0}, "structure": {"cell": {"a": 12.341, "b": 7.125, "c": 6.669}, "sites": [["Mg", "4a", 0, 0.1645, 0], ["Cd", "8b", 0.1652, 0.3313, 0.4989], ["S", "4a", 0, 0.1559, 0.3675], ["S", "8b", 0.1617, 0.3289, 0.8817]], "relaxed_in": "r²SCAN", "starting_structure": "a calculated one from the Alexandria database"}, "ground_state": {"method": "r²SCAN", "program": "dft", "energy_above_hull_meV_per_atom": 8, "magnetic_order": "none"}, "notes_on_the_results": {"notes": ["Two bands meet at the valence top."]}, "run_times": {"this_property": ["r²SCAN single point with band energies, 2 runs (12 atoms, 36 k-points): 21 s (bands at 40 k-points) and 21 s (bands at 59 k-points) on 4 vCPUs (AMD EPYC).", "r²SCAN single point with band energies, 4 runs (12 atoms, 36 k-points): from 10 s (bands at 160 k-points) to 23 s (bands at 320 k-points) on 16 vCPUs (AMD EPYC), summing to 66 s.", "BoltzTraP2, band interpolation and Boltzmann transport (12 atoms, 5 bands, 371 irreducible k-points): 12 s on 4 vCPUs (Intel Xeon).", "Together these used 21 vCPU-minutes."]}}